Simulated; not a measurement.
{"formula": "MgSc2Se3", "space_group": "Immm", "property": "electric field gradients and quadrupole couplings", "method": {"name": "r²SCAN", "program": "dft", "known_error": "In our tests on 74 crystals, 83 quadrupole couplings of various elements lay typically 10% from the measured ones, and within 25% four times in five, though small ones can be far off."}, "notes": ["The gradients are for atoms at rest. Vzz is the tensor's principal value of largest size. A coupling is the size of eQVzz/h, for the isotope's tabulated quadrupole moment Q (Stone, IAEA, INDC(NDS)-0833, 2021). A site's number counts its element's sites in the structure's order."], "caution": "Some of these results are doubtful; see the notes after them.", "values": {"sites": {"Mg": {"Vzz_1e21_V_per_m2": -0.09, "asymmetry": 0.97, "isotope": "25Mg", "quadrupole_coupling_size_MHz": 0.443, "highest_NQR_line_MHz": 0.118}, "Sc": {"Vzz_1e21_V_per_m2": 0.32, "asymmetry": 0.94, "Vzz_axis": "along a", "isotope": "45Sc", "quadrupole_coupling_size_MHz": 1.69, "highest_NQR_line_MHz": 0.328}, "Se1": {"Vzz_1e21_V_per_m2": -2.11, "asymmetry": 0.42}, "Se2": {"Vzz_1e21_V_per_m2": -1.75, "asymmetry": 0.06}}}, "structure": {"cell": {"a": 3.823, "b": 5.456, "c": 11.754}, "sites": [["Mg", "2a", 0, 0, 0], ["Sc", "4i", 0, 0, 0.3312], ["Se", "2d", 0.5, 0, 0.5], ["Se", "4j", 0.5, 0, 0.1611]], "relaxed_in": "r²SCAN", "starting_structure": "a calculated one from the Alexandria database"}, "ground_state": {"method": "r²SCAN", "program": "dft", "energy_above_hull_meV_per_atom": 82, "magnetic_order": "none"}, "notes_on_the_results": {"notes": ["At Mg, Se1 and Se2, a coarser mesh of k-points may change the gradient by up to a quarter, or by 0.04 × 10²¹ V/m² where it is small.", "Where the asymmetry is near 1, Vzz's sign and axis say little."]}, "run_times": {"this_property": ["r²SCAN single point with electric field gradients (6 atoms, 3,087 k-points): 17 s on 16 vCPUs (Intel Xeon).", "r²SCAN single point with electric field gradients (6 atoms, 1,536 k-points): 18 s on 4 vCPUs (AMD EPYC).", "Together these used 5.7 vCPU-minutes."]}}